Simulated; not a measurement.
{"formula": "Hg5Te4S", "space_group": "R3m", "property": "a calculation that gave no result", "of": {"calculation": "the study of a defect", "settings": {"put": "vacancy", "on": "Te", "light": true}}, "method": {"name": "the study of a defect, for the crystal as relaxed in r²SCAN+rVV10", "program": "dft"}, "caution": "The crystal's structure or ground state is in some doubt; see the notes after the results.", "structure": {"cell": {"a": 4.53, "c": 55.433}, "sites": [["Hg", "3a", 0, 0, 0], ["Hg", "3a", 0, 0, 0.1949], ["Hg", "3a", 0, 0, 0.3904], ["Hg", "3a", 0, 0, 0.5973], ["Hg", "3a", 0, 0, 0.7925], ["Te", "3a", 0, 0, 0.1443], ["Te", "3a", 0, 0, 0.5467], ["Te", "3a", 0, 0, 0.742], ["Te", "3a", 0, 0, 0.9489], ["S", "3a", 0, 0, 0.3444]], "relaxed_in": "r²SCAN+rVV10", "starting_structure": "a calculated one from the Alexandria database"}, "ground_state": {"method": "r²SCAN+rVV10", "program": "dft", "energy_above_hull_meV_per_atom": 34, "magnetic_order": "none"}, "notes_on_the_results": {"notes": ["The crystal has no gap in HSE06, so its defects have no levels.", "The remaining notes are on the crystal's structure and ground state.", "The ground state's bands, in r²SCAN+rVV10, touch or overlap only slightly, and that functional can close a real gap."]}, "run_times": {"this_calculation": ["r²SCAN single point, 2 runs (10 atoms): 11 s (25 k-points) and 34 s (289 k-points) on 4 vCPUs.", "r²SCAN single point with band energies, 2 runs (10 atoms, 169 k-points): 26 s (bands at 88 k-points) and 31 s (bands at 267 k-points) on 16 vCPUs (AMD EPYC).", "r²SCAN single point with band energies, 2 runs (10 atoms, 169 k-points): 23 s (bands at 10 k-points) and 25 s (bands at 7 k-points) on 4 vCPUs (AMD EPYC).", "HSE06 single point with band energies (10 atoms, 49 k-points, bands at 1 k-point): 86 s on 16 vCPUs (AMD EPYC).", "Together these used 44 vCPU-minutes."]}}